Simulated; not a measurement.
{"series": "A molecule breaks one of a surface atom's bonds (the proton's relay: none; the surface: α-cristobalite SiO₂(101) with 4.9 single silanols per nm²; the site: 1; the bond: to *O (a back bond); the atom's end groups: (OH)₃; the atom's bonds to the solid: 1; the earlier steps: 2 × H₂O)", "what_changes": "the etchant", "about": "These values are gathered from the members' own records, and the series may have further members that aren't given here. A pair of members is compared in the methods that have both. The methods disagree on it if two put it in opposite orders, each by more than any stated margin, and it's otherwise too close to tell if one is within that margin. Signs are counted likewise. A percentage is null where the mean size is within the margin. Agreement between methods doesn't show that they're right.", "quantities": [{"quantity": "the barrier from the lowest earlier minimum on the surface to the saddle, in eV", "methods_and_checks": ["Plane-wave PAW DFT on slabs in VASP 6.6.1, with no zero-point terms. A learned potential proposed the structures, r²SCAN+rVV10 converged them, and any other method is a single point on those. Where 17 saddles from the same search were set against experiments, mostly for small molecules on silicon and metals, r²SCAN+rVV10's energy from the gas was off by 0.38 eV on average (70% of their mean size), and too low in 16. Against seven measured activation energies of eliminations from silanes, halodisilanes and germanes in the gas, r²SCAN+rVV10 with zero-point terms was off by 0.18 eV on average (8%), and missed our mark on the changes between like reactions (0.28 eV off, or about 100% of their mean size). On those molecules ωB97M-V (7%) and CCSD(T) (5%) met our marks. The highest step of one atom's removal didn't predict the measured activation energies of eight whole etches of Si and SiO₂, and missed our mark. Three of those, all by halogens or their atoms, had a stage for which no path to a stable product was found, and the other five were off by 0.8 eV on average (about 80%). These checks, and any counts of repeated searches, are from calculations in our DFT code, another code. The quickest 26 of 28 steps that were searched afresh in both codes had the same sort of outcome, though in one a search found only a part of the path. Their r²SCAN+rVV10 barriers and other energies differed by a mean 0.018 eV (under 2%), and by at most 0.05 eV but for two reaction energies (0.13 and 0.28 eV), whose searches probably found different products. The other 2 weren't compared. RPBE has no dispersion term, so can put a state that dispersion binds, as it does a large adsorbed molecule, far too high. The methods' agreement is therefore also counted without it. A value “on a cluster” is a hybrid's on the slab, corrected to the named method on a cluster that is cut from it, and so isn't independent of that hybrid's."], "members": [{"member": "HCOOH", "r²SCAN+rVV10": 1.73, "CCSD(T) on a cluster": 1.97, "HSE06-D3(BJ)": 1.96, "rev-vdW-DF2": 1.78, "RPBE": 2.38, "ωB97M-V on a cluster": 1.89}, {"member": "HF", "r²SCAN+rVV10": 1.42, "CCSD(T) on a cluster": 1.71, "HSE06-D3(BJ)": 1.61, "rev-vdW-DF2": 1.44, "RPBE": 1.72, "ωB97M-V on a cluster": 1.61}, {"member": "H₂O", "note": "Its own record lists a doubt.", "r²SCAN+rVV10": 1.66, "CCSD(T) on a cluster": 1.85, "HSE06-D3(BJ)": 1.77, "rev-vdW-DF2": 1.59, "RPBE": 1.66, "ωB97M-V on a cluster": 1.75}, {"member": "H₃PO₄", "note": "Only a part of the step has a saddle."}], "agreement": {"margin": 0.03, "all methods but CCSD(T) on a cluster and RPBE and ωB97M-V on a cluster": {"on_each_member's_sign": {"agree": 3, "disagree": 0}, "on_each_pair's_order": {"agree": 3, "disagree": 0}}, "all methods": {"on_each_member's_sign": {"agree": 3, "disagree": 0}, "on_each_pair's_order": {"agree": 2, "disagree": 1}}, "HSE06-D3(BJ) against r²SCAN+rVV10": {"on_each_member's_sign": {"agree": 3, "disagree": 0}, "on_each_pair's_order": {"agree": 3, "disagree": 0}, "mean_difference": 0.177, "mean_absolute_difference_as_percent_of_the_mean_size": 11.0, "mean_absolute_difference_in_changes_between_members_as_percent_of_their_mean_size": 38.7}, "rev-vdW-DF2 against r²SCAN+rVV10": {"on_each_member's_sign": {"agree": 3, "disagree": 0}, "on_each_pair's_order": {"agree": 3, "disagree": 0}, "mean_difference": 0.0, "mean_absolute_difference_as_percent_of_the_mean_size": 2.9, "mean_absolute_difference_in_changes_between_members_as_percent_of_their_mean_size": 38.7}, "CCSD(T) on a cluster against r²SCAN+rVV10": {"on_each_member's_sign": {"agree": 3, "disagree": 0}, "on_each_pair's_order": {"agree": 3, "disagree": 0}, "mean_difference": 0.24, "mean_absolute_difference_as_percent_of_the_mean_size": 15.0, "mean_absolute_difference_in_changes_between_members_as_percent_of_their_mean_size": 32.3}, "RPBE against r²SCAN+rVV10": {"on_each_member's_sign": {"agree": 3, "disagree": 0}, "on_each_pair's_order": {"agree": 2, "disagree": 1}, "mean_difference": 0.317, "mean_absolute_difference_as_percent_of_the_mean_size": 19.8, "mean_absolute_difference_in_changes_between_members_as_percent_of_their_mean_size": 209.7}, "ωB97M-V on a cluster against r²SCAN+rVV10": {"on_each_member's_sign": {"agree": 3, "disagree": 0}, "on_each_pair's_order": {"agree": 3, "disagree": 0}, "mean_difference": 0.147, "mean_absolute_difference_as_percent_of_the_mean_size": 9.1, "mean_absolute_difference_in_changes_between_members_as_percent_of_their_mean_size": 32.3}}}, {"quantity": "the largest rise on the whole way from the reactants to the products, any desorption included, in eV", "methods_and_checks": ["Plane-wave PAW DFT on slabs in VASP 6.6.1, with no zero-point terms. A learned potential proposed the structures, r²SCAN+rVV10 converged them, and any other method is a single point on those. Where 17 saddles from the same search were set against experiments, mostly for small molecules on silicon and metals, r²SCAN+rVV10's energy from the gas was off by 0.38 eV on average (70% of their mean size), and too low in 16. Against seven measured activation energies of eliminations from silanes, halodisilanes and germanes in the gas, r²SCAN+rVV10 with zero-point terms was off by 0.18 eV on average (8%), and missed our mark on the changes between like reactions (0.28 eV off, or about 100% of their mean size). On those molecules ωB97M-V (7%) and CCSD(T) (5%) met our marks. The highest step of one atom's removal didn't predict the measured activation energies of eight whole etches of Si and SiO₂, and missed our mark. Three of those, all by halogens or their atoms, had a stage for which no path to a stable product was found, and the other five were off by 0.8 eV on average (about 80%). These checks, and any counts of repeated searches, are from calculations in our DFT code, another code. The quickest 26 of 28 steps that were searched afresh in both codes had the same sort of outcome, though in one a search found only a part of the path. Their r²SCAN+rVV10 barriers and other energies differed by a mean 0.018 eV (under 2%), and by at most 0.05 eV but for two reaction energies (0.13 and 0.28 eV), whose searches probably found different products. The other 2 weren't compared. RPBE has no dispersion term, so can put a state that dispersion binds, as it does a large adsorbed molecule, far too high. The methods' agreement is therefore also counted without it. A value “on a cluster” is a hybrid's on the slab, corrected to the named method on a cluster that is cut from it, and so isn't independent of that hybrid's."], "members": [{"member": "HCOOH", "r²SCAN+rVV10": 1.77, "CCSD(T) on a cluster": 1.97, "HSE06-D3(BJ)": 1.96, "rev-vdW-DF2": 1.78, "RPBE": 2.38, "ωB97M-V on a cluster": 1.89}, {"member": "HF", "r²SCAN+rVV10": 1.42, "CCSD(T) on a cluster": 1.71, "HSE06-D3(BJ)": 1.61, "rev-vdW-DF2": 1.44, "RPBE": 1.72, "ωB97M-V on a cluster": 1.61}, {"member": "H₂O", "note": "Its own record lists a doubt.", "r²SCAN+rVV10": 1.66, "CCSD(T) on a cluster": 1.85, "HSE06-D3(BJ)": 1.77, "rev-vdW-DF2": 1.59, "RPBE": 1.66, "ωB97M-V on a cluster": 1.75}, {"member": "H₃PO₄", "note": "In r²SCAN+rVV10 its surface after the step lies 0.18 eV above the lowest product found, so a better way to the gas may need up to that much less.", "r²SCAN+rVV10": 1.94, "CCSD(T) on a cluster": 2.0, "HSE06-D3(BJ)": 1.97, "rev-vdW-DF2": 1.82, "RPBE": 2.14, "ωB97M-V on a cluster": 1.93}], "agreement": {"margin": 0.03, "all methods but CCSD(T) on a cluster and RPBE and ωB97M-V on a cluster": {"on_each_member's_sign": {"agree": 4, "disagree": 0}, "on_each_pair's_order": {"agree": 5, "disagree": 0, "too_close_to_tell": 1}}, "all methods": {"on_each_member's_sign": {"agree": 4, "disagree": 0}, "on_each_pair's_order": {"agree": 4, "disagree": 2}}, "HSE06-D3(BJ) against r²SCAN+rVV10": {"on_each_member's_sign": {"agree": 4, "disagree": 0}, "on_each_pair's_order": {"agree": 5, "disagree": 0, "too_close_to_tell": 1}, "mean_difference": 0.13, "mean_absolute_difference_as_percent_of_the_mean_size": 7.7, "mean_absolute_difference_in_changes_between_members_as_percent_of_their_mean_size": 33.5}, "rev-vdW-DF2 against r²SCAN+rVV10": {"on_each_member's_sign": {"agree": 4, "disagree": 0}, "on_each_pair's_order": {"agree": 6, "disagree": 0}, "mean_difference": -0.04, "mean_absolute_difference_as_percent_of_the_mean_size": 3.2, "mean_absolute_difference_in_changes_between_members_as_percent_of_their_mean_size": 29.9}, "CCSD(T) on a cluster against r²SCAN+rVV10": {"on_each_member's_sign": {"agree": 4, "disagree": 0}, "on_each_pair's_order": {"agree": 5, "disagree": 0, "too_close_to_tell": 1}, "mean_difference": 0.185, "mean_absolute_difference_as_percent_of_the_mean_size": 10.9, "mean_absolute_difference_in_changes_between_members_as_percent_of_their_mean_size": 41.9}, "RPBE against r²SCAN+rVV10": {"on_each_member's_sign": {"agree": 4, "disagree": 0}, "on_each_pair's_order": {"agree": 4, "disagree": 2}, "mean_difference": 0.278, "mean_absolute_difference_as_percent_of_the_mean_size": 16.3, "mean_absolute_difference_in_changes_between_members_as_percent_of_their_mean_size": 115.6}, "ωB97M-V on a cluster against r²SCAN+rVV10": {"on_each_member's_sign": {"agree": 4, "disagree": 0}, "on_each_pair's_order": {"agree": 6, "disagree": 0}, "mean_difference": 0.0975, "mean_absolute_difference_as_percent_of_the_mean_size": 6.0, "mean_absolute_difference_in_changes_between_members_as_percent_of_their_mean_size": 37.7}}}, {"quantity": "the saddle's energy from the gas, in eV", "methods_and_checks": ["Plane-wave PAW DFT on slabs in VASP 6.6.1, with no zero-point terms. A learned potential proposed the structures, r²SCAN+rVV10 converged them, and any other method is a single point on those. Where 17 saddles from the same search were set against experiments, mostly for small molecules on silicon and metals, r²SCAN+rVV10's energy from the gas was off by 0.38 eV on average (70% of their mean size), and too low in 16. Against seven measured activation energies of eliminations from silanes, halodisilanes and germanes in the gas, r²SCAN+rVV10 with zero-point terms was off by 0.18 eV on average (8%), and missed our mark on the changes between like reactions (0.28 eV off, or about 100% of their mean size). On those molecules ωB97M-V (7%) and CCSD(T) (5%) met our marks. The highest step of one atom's removal didn't predict the measured activation energies of eight whole etches of Si and SiO₂, and missed our mark. Three of those, all by halogens or their atoms, had a stage for which no path to a stable product was found, and the other five were off by 0.8 eV on average (about 80%). These checks, and any counts of repeated searches, are from calculations in our DFT code, another code. The quickest 26 of 28 steps that were searched afresh in both codes had the same sort of outcome, though in one a search found only a part of the path. Their r²SCAN+rVV10 barriers and other energies differed by a mean 0.018 eV (under 2%), and by at most 0.05 eV but for two reaction energies (0.13 and 0.28 eV), whose searches probably found different products. The other 2 weren't compared. RPBE has no dispersion term, so can put a state that dispersion binds, as it does a large adsorbed molecule, far too high. The methods' agreement is therefore also counted without it. A value “on a cluster” is a hybrid's on the slab, corrected to the named method on a cluster that is cut from it, and so isn't independent of that hybrid's."], "members": [{"member": "HCOOH", "r²SCAN+rVV10": 0.85, "CCSD(T) on a cluster": 1.12, "HSE06-D3(BJ)": 1.09, "rev-vdW-DF2": 0.95, "RPBE": 2.03, "ωB97M-V on a cluster": 1.04}, {"member": "HF", "r²SCAN+rVV10": 0.69, "CCSD(T) on a cluster": 1.02, "HSE06-D3(BJ)": 0.9, "rev-vdW-DF2": 0.73, "RPBE": 1.27, "ωB97M-V on a cluster": 0.9}, {"member": "H₂O", "note": "Its own record lists a doubt.", "r²SCAN+rVV10": 0.85, "CCSD(T) on a cluster": 1.12, "HSE06-D3(BJ)": 0.99, "rev-vdW-DF2": 0.82, "RPBE": 1.25, "ωB97M-V on a cluster": 1.01}, {"member": "H₃PO₄", "note": "Only a part of the step has a saddle."}], "agreement": {"margin": 0.03, "all methods but CCSD(T) on a cluster and RPBE and ωB97M-V on a cluster": {"on_each_member's_sign": {"agree": 3, "disagree": 0}, "on_each_pair's_order": {"agree": 2, "disagree": 0, "too_close_to_tell": 1}}, "all methods": {"on_each_member's_sign": {"agree": 3, "disagree": 0}, "on_each_pair's_order": {"agree": 1, "disagree": 0, "too_close_to_tell": 2}}, "HSE06-D3(BJ) against r²SCAN+rVV10": {"on_each_member's_sign": {"agree": 3, "disagree": 0}, "on_each_pair's_order": {"agree": 2, "disagree": 0, "too_close_to_tell": 1}, "mean_difference": 0.197, "mean_absolute_difference_as_percent_of_the_mean_size": 24.7, "mean_absolute_difference_in_changes_between_members_as_percent_of_their_mean_size": 62.5}, "rev-vdW-DF2 against r²SCAN+rVV10": {"on_each_member's_sign": {"agree": 3, "disagree": 0}, "on_each_pair's_order": {"agree": 2, "disagree": 0, "too_close_to_tell": 1}, "mean_difference": 0.0367, "mean_absolute_difference_as_percent_of_the_mean_size": 7.1, "mean_absolute_difference_in_changes_between_members_as_percent_of_their_mean_size": 81.2}, "CCSD(T) on a cluster against r²SCAN+rVV10": {"on_each_member's_sign": {"agree": 3, "disagree": 0}, "on_each_pair's_order": {"agree": 2, "disagree": 0, "too_close_to_tell": 1}, "mean_difference": 0.29, "mean_absolute_difference_as_percent_of_the_mean_size": 36.4, "mean_absolute_difference_in_changes_between_members_as_percent_of_their_mean_size": 37.5}, "RPBE against r²SCAN+rVV10": {"on_each_member's_sign": {"agree": 3, "disagree": 0}, "on_each_pair's_order": {"agree": 1, "disagree": 0, "too_close_to_tell": 2}, "mean_difference": 0.72, "mean_absolute_difference_as_percent_of_the_mean_size": 90.4, "mean_absolute_difference_in_changes_between_members_as_percent_of_their_mean_size": 487.5}, "ωB97M-V on a cluster against r²SCAN+rVV10": {"on_each_member's_sign": {"agree": 3, "disagree": 0}, "on_each_pair's_order": {"agree": 2, "disagree": 0, "too_close_to_tell": 1}, "mean_difference": 0.187, "mean_absolute_difference_as_percent_of_the_mean_size": 23.4, "mean_absolute_difference_in_changes_between_members_as_percent_of_their_mean_size": 31.3}}}, {"quantity": "the adsorption energy, in eV", "methods_and_checks": ["Plane-wave PAW DFT on slabs in VASP 6.6.1, with no zero-point terms. A learned potential proposed the structures, r²SCAN+rVV10 converged them, and any other method is a single point on those. Where 17 saddles from the same search were set against experiments, mostly for small molecules on silicon and metals, r²SCAN+rVV10's energy from the gas was off by 0.38 eV on average (70% of their mean size), and too low in 16. Against seven measured activation energies of eliminations from silanes, halodisilanes and germanes in the gas, r²SCAN+rVV10 with zero-point terms was off by 0.18 eV on average (8%), and missed our mark on the changes between like reactions (0.28 eV off, or about 100% of their mean size). On those molecules ωB97M-V (7%) and CCSD(T) (5%) met our marks. The highest step of one atom's removal didn't predict the measured activation energies of eight whole etches of Si and SiO₂, and missed our mark. Three of those, all by halogens or their atoms, had a stage for which no path to a stable product was found, and the other five were off by 0.8 eV on average (about 80%). These checks, and any counts of repeated searches, are from calculations in our DFT code, another code. The quickest 26 of 28 steps that were searched afresh in both codes had the same sort of outcome, though in one a search found only a part of the path. Their r²SCAN+rVV10 barriers and other energies differed by a mean 0.018 eV (under 2%), and by at most 0.05 eV but for two reaction energies (0.13 and 0.28 eV), whose searches probably found different products. The other 2 weren't compared. RPBE has no dispersion term, so can put a state that dispersion binds, as it does a large adsorbed molecule, far too high. The methods' agreement is therefore also counted without it. A value “on a cluster” is a hybrid's on the slab, corrected to the named method on a cluster that is cut from it, and so isn't independent of that hybrid's."], "members": [{"member": "HCOOH", "r²SCAN+rVV10": -0.88, "CCSD(T) on a cluster": -0.85, "HSE06-D3(BJ)": -0.87, "rev-vdW-DF2": -0.84, "RPBE": -0.35, "ωB97M-V on a cluster": -0.85}, {"member": "HF", "r²SCAN+rVV10": -0.74, "CCSD(T) on a cluster": -0.69, "HSE06-D3(BJ)": -0.71, "rev-vdW-DF2": -0.71, "RPBE": -0.45, "ωB97M-V on a cluster": -0.71}, {"member": "H₂O", "note": "Its own record lists a doubt.", "r²SCAN+rVV10": -0.8, "CCSD(T) on a cluster": -0.73, "HSE06-D3(BJ)": -0.78, "rev-vdW-DF2": -0.77, "RPBE": -0.41, "ωB97M-V on a cluster": -0.75}, {"member": "H₃PO₄", "r²SCAN+rVV10": -1.38, "CCSD(T) on a cluster": -1.35, "HSE06-D3(BJ)": -1.38, "rev-vdW-DF2": -1.27, "RPBE": -0.46, "ωB97M-V on a cluster": -1.35}], "agreement": {"margin": 0.03, "all methods but CCSD(T) on a cluster and RPBE and ωB97M-V on a cluster": {"on_each_member's_sign": {"agree": 4, "disagree": 0}, "on_each_pair's_order": {"agree": 6, "disagree": 0}}, "all methods": {"on_each_member's_sign": {"agree": 4, "disagree": 0}, "on_each_pair's_order": {"agree": 2, "disagree": 3, "too_close_to_tell": 1}}, "HSE06-D3(BJ) against r²SCAN+rVV10": {"on_each_member's_sign": {"agree": 4, "disagree": 0}, "on_each_pair's_order": {"agree": 6, "disagree": 0}, "mean_difference": 0.015, "mean_absolute_difference_as_percent_of_the_mean_size": 1.6, "mean_absolute_difference_in_changes_between_members_as_percent_of_their_mean_size": 5.0}, "rev-vdW-DF2 against r²SCAN+rVV10": {"on_each_member's_sign": {"agree": 4, "disagree": 0}, "on_each_pair's_order": {"agree": 6, "disagree": 0}, "mean_difference": 0.0525, "mean_absolute_difference_as_percent_of_the_mean_size": 5.5, "mean_absolute_difference_in_changes_between_members_as_percent_of_their_mean_size": 12.5}, "CCSD(T) on a cluster against r²SCAN+rVV10": {"on_each_member's_sign": {"agree": 4, "disagree": 0}, "on_each_pair's_order": {"agree": 6, "disagree": 0}, "mean_difference": 0.045, "mean_absolute_difference_as_percent_of_the_mean_size": 4.7, "mean_absolute_difference_in_changes_between_members_as_percent_of_their_mean_size": 7.0}, "RPBE against r²SCAN+rVV10": {"on_each_member's_sign": {"agree": 4, "disagree": 0}, "on_each_pair's_order": {"agree": 2, "disagree": 3, "too_close_to_tell": 1}, "mean_difference": 0.532, "mean_absolute_difference_as_percent_of_the_mean_size": 56.1, "mean_absolute_difference_in_changes_between_members_as_percent_of_their_mean_size": 101.5}, "ωB97M-V on a cluster against r²SCAN+rVV10": {"on_each_member's_sign": {"agree": 4, "disagree": 0}, "on_each_pair's_order": {"agree": 6, "disagree": 0}, "mean_difference": 0.035, "mean_absolute_difference_as_percent_of_the_mean_size": 3.7, "mean_absolute_difference_in_changes_between_members_as_percent_of_their_mean_size": 3.0}}}, {"quantity": "the reaction energy, in eV", "methods_and_checks": ["Plane-wave PAW DFT on slabs in VASP 6.6.1, with no zero-point terms. A learned potential proposed the structures, r²SCAN+rVV10 converged them, and any other method is a single point on those. Where 17 saddles from the same search were set against experiments, mostly for small molecules on silicon and metals, r²SCAN+rVV10's energy from the gas was off by 0.38 eV on average (70% of their mean size), and too low in 16. Against seven measured activation energies of eliminations from silanes, halodisilanes and germanes in the gas, r²SCAN+rVV10 with zero-point terms was off by 0.18 eV on average (8%), and missed our mark on the changes between like reactions (0.28 eV off, or about 100% of their mean size). On those molecules ωB97M-V (7%) and CCSD(T) (5%) met our marks. The highest step of one atom's removal didn't predict the measured activation energies of eight whole etches of Si and SiO₂, and missed our mark. Three of those, all by halogens or their atoms, had a stage for which no path to a stable product was found, and the other five were off by 0.8 eV on average (about 80%). These checks, and any counts of repeated searches, are from calculations in our DFT code, another code. The quickest 26 of 28 steps that were searched afresh in both codes had the same sort of outcome, though in one a search found only a part of the path. Their r²SCAN+rVV10 barriers and other energies differed by a mean 0.018 eV (under 2%), and by at most 0.05 eV but for two reaction energies (0.13 and 0.28 eV), whose searches probably found different products. The other 2 weren't compared. RPBE has no dispersion term, so can put a state that dispersion binds, as it does a large adsorbed molecule, far too high. The methods' agreement is therefore also counted without it. A value “on a cluster” is a hybrid's on the slab, corrected to the named method on a cluster that is cut from it, and so isn't independent of that hybrid's."], "members": [{"member": "HCOOH", "note": "It's to the lowest product found. The path's own is +0.89 eV in r²SCAN+rVV10.", "r²SCAN+rVV10": 0.77, "HSE06-D3(BJ)": 0.8, "rev-vdW-DF2": 0.7, "RPBE": 0.03}, {"member": "HF", "note": "It's to the lowest product found. The path's own is +0.36 eV in r²SCAN+rVV10.", "r²SCAN+rVV10": 0.24, "HSE06-D3(BJ)": 0.3, "rev-vdW-DF2": 0.21, "RPBE": -0.59}, {"member": "H₂O", "note": "Its own record lists a doubt. It's to the lowest product found. The path's own is +0.79 eV in r²SCAN+rVV10.", "r²SCAN+rVV10": 0.68, "HSE06-D3(BJ)": 0.7, "rev-vdW-DF2": 0.61, "RPBE": -0.15}, {"member": "H₃PO₄", "note": "It's to the lowest product found. The path's own is +0.56 eV in r²SCAN+rVV10.", "r²SCAN+rVV10": 0.38, "HSE06-D3(BJ)": 0.43, "rev-vdW-DF2": 0.34, "RPBE": -0.22}], "agreement": {"margin": 0.03, "all methods but RPBE": {"on_each_member's_sign": {"agree": 4, "disagree": 0}, "on_each_pair's_order": {"agree": 6, "disagree": 0}}, "all methods": {"on_each_member's_sign": {"agree": 0, "disagree": 3, "too_close_to_tell": 1}, "on_each_pair's_order": {"agree": 6, "disagree": 0}}, "HSE06-D3(BJ) against r²SCAN+rVV10": {"on_each_member's_sign": {"agree": 4, "disagree": 0}, "on_each_pair's_order": {"agree": 6, "disagree": 0}, "mean_difference": 0.04, "mean_absolute_difference_as_percent_of_the_mean_size": 7.7, "mean_absolute_difference_in_changes_between_members_as_percent_of_their_mean_size": 7.4}, "rev-vdW-DF2 against r²SCAN+rVV10": {"on_each_member's_sign": {"agree": 4, "disagree": 0}, "on_each_pair's_order": {"agree": 6, "disagree": 0}, "mean_difference": -0.0525, "mean_absolute_difference_as_percent_of_the_mean_size": 10.1, "mean_absolute_difference_in_changes_between_members_as_percent_of_their_mean_size": 7.9}, "RPBE against r²SCAN+rVV10": {"on_each_member's_sign": {"agree": 0, "disagree": 3, "too_close_to_tell": 1}, "on_each_pair's_order": {"agree": 6, "disagree": 0}, "mean_difference": -0.75, "mean_absolute_difference_as_percent_of_the_mean_size": 144.9, "mean_absolute_difference_in_changes_between_members_as_percent_of_their_mean_size": 41.3}}}]}